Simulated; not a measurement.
{"material": "amorphous LaTaO₄ on GaN", "family": "amorphous insulators on GaN and silicon carbide", "design": {"channel": "GaN", "host": "Ta", "guest": "La", "share": 0.5, "nitrogen": 0}, "what": "one cell of amorphous LaTaO₄", "formula": "La16Ta16O64", "method": "Quenched from the melt with the learned potential PET-MAD, which also gave the vibrations, and relaxed with its cell in r²SCAN (our DFT code). The gap with vibrations is from one snapshot, so its difference from the gap at rest is noisy. A gap is at Γ. It passes over one filled level for every 20 anions, and up to as many empty ones that are spread over fewer than ten atoms. The optical permittivity is from r²SCAN in VASP.", "check_against_measurements": {"summary": "Barriers for holes were compared with 18 photoemission values from three groups, mostly of simple oxides on GaN. A change of insulator within one group's values was 0.63 eV off, against 1.03 eV for predicting no change, but among the metal oxides alone it was hardly better than predicting no change. Barriers for electrons failed the same check (1.6 eV off, no better than no change), and oxynitrides, the interface's own dipole and the other properties are unchecked.", "properties": {"barrier for holes": {"bar": "missed, with an error in a change of 0.63 eV, where 0.5 was allowed and predicting no change gives 1.03", "least_change_taken_as_resolved": "0.65 eV"}}, "failed": {"barrier for electrons": "an error in a change of 1.63 eV, against a bar of 0.50 and 1.60 for predicting no change"}}, "known_limit": "Against 12 measured cases on GaN and SiC, ten of this method's conduction edges were within about 0.8 eV, as often high as low. MgO's was about 3 eV too low, and that of an oxide of Al and Ti 1.5 eV too high. So a change in the barrier for electrons between insulators was no better than predicting none.", "caveats": ["By our own rule, a cell is partly crystallised if its cations' strongest Bragg peak is over half a perfect crystal's. Glassy ones have 0.15 to 0.4 of it, and some lie between.", "The hybrid's gaps of these glasses can miss those of real films by about 2 eV either way. Silica's is 9.9 eV against a measured 8.9 (Afanas'ev and Stesmans, 2000), and MgO's barriers on GaN are 2.3 eV for holes and 0.1 for electrons, against a measured 1.2 and 2.8 (Supardan and colleagues, 2019)."], "quench_ps": 14.1, "partly_crystallised": false, "density_g_cm3": 6.98, "optical_permittivity_zz": 4.107, "gap_ev": {"r2scan": 4.026, "hse06": 5.091, "dielectric_dependent_pbe0": 5.796, "dielectric_dependent_pbe0_with_vibrations": 5.591}, "cations": {"La": {"anions_around": 7.188, "median_bond_angstrom": 2.508}, "Ta": {"anions_around": 5.438, "median_bond_angstrom": 1.939}}, "largest_force_left_ev_angstrom": 0.147, "structure_from_learned_potential": {"lattice_angstrom": [[11.517, 0.0, 0.0], [0.0, 11.517, 0.0], [0.0, 0.0, 11.517]], "sites_fractional": [["Ta", 0.6865, 0.8744, 0.036], ["La", 0.8889, 0.8189, 0.8314], ["O", 0.943, 0.4422, 0.8108], ["La", 0.1068, 0.0604, 0.2765], ["O", 0.1167, 0.1738, 0.882], ["O", 0.0498, 0.7503, 0.9251], ["O", 0.3305, 0.3161, 0.7293], ["La", 0.6581, 0.094, 0.8179], ["O", 0.6256, 0.8204, 0.1749], ["Ta", 0.1247, 0.2888, 0.5032], ["O", 0.7741, 0.6321, 0.842], ["O", 0.5104, 0.2655, 0.026], ["La", 0.5462, 0.6202, 0.8307], ["O", 0.2237, 0.9023, 0.5632], ["O", 0.0906, 0.5532, 0.1885], ["O", 0.8613, 0.0834, 0.4649], ["O", 0.66, 0.453, 0.1816], ["O", 0.1083, 0.2194, 0.6482], ["O", 0.374, 0.7264, 0.8303], ["O", 0.061, 0.2739, 0.3443], ["La", 0.1882, 0.0557, 0.7411], ["O", 0.3883, 0.1139, 0.8663], ["Ta", 0.0592, 0.8214, 0.5817], ["O", 0.0078, 0.9127, 0.4459], ["Ta", 0.418, 0.28, 0.8635], ["O", 0.401, 0.1065, 0.5696], ["Ta", 0.2895, 0.8292, 0.1765], ["O", 0.8204, 0.1491, 0.7204], ["O", 0.7712, 0.5331, 0.58], ["O", 0.6067, 0.811, 0.9125], ["La", 0.4764, 0.2987, 0.5746], ["Ta", 0.6244, 0.5746, 0.5383], ["Ta", 0.5689, 0.4265, 0.0494], ["Ta", 0.3583, 0.3887, 0.3169], ["O", 0.6812, 0.1781, 0.2153], ["O", 0.4678, 0.2682, 0.3321], ["O", 0.261, 0.1457, 0.1377], ["Ta", 0.2005, 0.7284, 0.8526], ["O", 0.5903, 0.9561, 0.6862], ["O", 0.8627, 0.7653, 0.3248], ["O", 0.9274, 0.4775, 0.3345], ["La", 0.9597, 0.5514, 0.5207], ["La", 0.4229, 0.9152, 0.9035], ["Ta", 0.3162, 0.0077, 0.4773], ["O", 0.5527, 0.2601, 0.7657], ["O", 0.5746, 0.7081, 0.4437], ["O", 0.9258, 0.7398, 0.6199], ["La", 0.5598, 0.6364, 0.2467], ["O", 0.1857, 0.1114, 0.4629], ["O", 0.7968, 0.988, 0.9329], ["O", 0.9024, 0.5514, 0.0466], ["O", 0.4629, 0.4447, 0.9063], ["O", 0.8905, 0.3162, 0.1783], ["Ta", 0.0255, 0.3993, 0.2283], ["Ta", 0.157, 0.2162, 0.0336], ["O", 0.935, 0.3181, 0.5297], ["O", 0.685, 0.2546, 0.5247], ["O", 0.7091, 0.9078, 0.4631], ["O", 0.7062, 0.4027, 0.9482], ["O", 0.1253, 0.439, 0.5731], ["O", 0.3198, 0.9807, 0.3157], ["La", 0.1339, 0.3838, 0.7853], ["Ta", 0.8353, 0.5028, 0.9133], ["Ta", 0.5903, 0.8536, 0.5605], ["Ta", 0.83, 0.1998, 0.5685], ["O", 0.6202, 0.7221, 0.6539], ["O", 0.4361, 0.8745, 0.5086], ["O", 0.2748, 0.3228, 0.9582], ["O", 0.1981, 0.5613, 0.8767], ["O", 0.2641, 0.7265, 0.0525], ["O", 0.1609, 0.7238, 0.6948], ["O", 0.5588, 0.5935, 0.0371], ["O", 0.3789, 0.525, 0.4011], ["O", 0.5151, 0.5071, 0.6369], ["O", 0.0319, 0.1324, 0.1059], ["La", 0.9787, 0.7156, 0.1462], ["La", 0.7384, 0.3385, 0.323], ["La", 0.3109, 0.6896, 0.4913], ["O", 0.3586, 0.732, 0.2862], ["O", 0.6018, 0.0241, 0.0258], ["O", 0.8295, 0.7932, 0.0342], ["O", 0.8815, 0.9937, 0.2409], ["O", 0.2835, 0.3196, 0.4613], ["O", 0.4294, 0.4535, 0.1723], ["O", 0.2288, 0.899, 0.8648], ["La", 0.4847, 0.1185, 0.1723], ["La", 0.8277, 0.1383, 0.0943], ["O", 0.1172, 0.6971, 0.4743], ["La", 0.2523, 0.5098, 0.0649], ["O", 0.3903, 0.9305, 0.101], ["Ta", 0.856, 0.9152, 0.3788], ["O", 0.0295, 0.9295, 0.7055], ["O", 0.611, 0.4833, 0.4053], ["O", 0.082, 0.3618, 0.0602], ["O", 0.1333, 0.8672, 0.2036], ["O", 0.2172, 0.3803, 0.2378]]}, "structure_after_r2scan": {"lattice_angstrom": [[11.311, -0.204, 0.409], [-0.204, 11.252, -0.006], [0.409, -0.006, 11.499]], "sites_fractional": [["Ta", 0.6881, 0.9071, 0.0233], ["La", 0.8455, 0.8174, 0.799], ["O", 0.9416, 0.4397, 0.7869], ["La", 0.0831, 0.033, 0.3385], ["O", 0.0788, 0.2132, 0.9439], ["O", 0.0346, 0.8017, 0.8963], ["O", 0.3455, 0.3201, 0.7258], ["La", 0.6967, 0.1804, 0.8742], ["O", 0.6103, 0.8906, 0.1703], ["Ta", 0.1506, 0.2714, 0.5283], ["O", 0.7582, 0.6235, 0.8445], ["O", 0.5205, 0.2663, 0.0106], ["La", 0.5398, 0.6396, 0.8167], ["O", 0.1714, 0.8878, 0.4812], ["O", 0.0636, 0.5675, 0.1997], ["O", 0.8892, 0.0697, 0.4376], ["O", 0.6646, 0.4715, 0.1602], ["O", 0.1312, 0.2012, 0.6799], ["O", 0.3691, 0.7473, 0.8417], ["O", 0.0866, 0.2596, 0.3787], ["La", 0.0843, 0.0443, 0.81], ["O", 0.3197, 0.1499, 0.9368], ["Ta", 0.0496, 0.7864, 0.5702], ["O", 0.945, 0.8431, 0.443], ["Ta", 0.4175, 0.2874, 0.8634], ["O", 0.4688, 0.0517, 0.5036], ["Ta", 0.2825, 0.8397, 0.1635], ["O", 0.8029, 0.1058, 0.7045], ["O", 0.717, 0.5172, 0.6195], ["O", 0.6171, 0.8274, 0.9023], ["La", 0.4865, 0.2523, 0.5641], ["Ta", 0.6087, 0.59, 0.5303], ["Ta", 0.5661, 0.4354, 0.0405], ["Ta", 0.3735, 0.3672, 0.302], ["O", 0.7093, 0.1749, 0.1741], ["O", 0.5071, 0.2746, 0.3349], ["O", 0.3197, 0.2278, 0.1916], ["Ta", 0.1941, 0.7488, 0.8433], ["O", 0.5614, 0.9473, 0.6953], ["O", 0.7868, 0.75, 0.2842], ["O", 0.9219, 0.4506, 0.3846], ["La", 0.9254, 0.5047, 0.5779], ["La", 0.4316, 0.9588, 0.8665], ["Ta", 0.3241, 0.9722, 0.4646], ["O", 0.5237, 0.1844, 0.7721], ["O", 0.5568, 0.7282, 0.4363], ["O", 0.9149, 0.7011, 0.6466], ["La", 0.5792, 0.6603, 0.2427], ["O", 0.2283, 0.1106, 0.4845], ["O", 0.8177, 0.0236, 0.9512], ["O", 0.9287, 0.5634, 0.0158], ["O", 0.52, 0.4312, 0.8654], ["O", 0.9232, 0.3206, 0.2008], ["Ta", 0.0447, 0.4167, 0.2721], ["Ta", 0.2098, 0.2207, 0.0625], ["O", 0.9549, 0.2802, 0.571], ["O", 0.7029, 0.2497, 0.5109], ["O", 0.6836, 0.938, 0.4532], ["O", 0.7319, 0.3801, 0.9553], ["O", 0.1436, 0.43, 0.5933], ["O", 0.3423, 0.9559, 0.3039], ["La", 0.1442, 0.3844, 0.8082], ["Ta", 0.8414, 0.5036, 0.904], ["Ta", 0.5568, 0.8713, 0.5561], ["Ta", 0.8334, 0.1687, 0.557], ["O", 0.6296, 0.7389, 0.6336], ["O", 0.3864, 0.839, 0.5459], ["O", 0.2867, 0.3678, 0.9554], ["O", 0.1818, 0.5811, 0.8817], ["O", 0.2093, 0.7555, 0.0387], ["O", 0.1665, 0.7308, 0.6818], ["O", 0.535, 0.5983, 0.0197], ["O", 0.4322, 0.5146, 0.3565], ["O", 0.4656, 0.5286, 0.5995], ["O", 0.1114, 0.1041, 0.1426], ["La", 0.9805, 0.7439, 0.1139], ["La", 0.7345, 0.3464, 0.3044], ["La", 0.2811, 0.5759, 0.4939], ["O", 0.3587, 0.7067, 0.2115], ["O", 0.5874, 0.0443, 0.9854], ["O", 0.8107, 0.7981, 0.0242], ["O", 0.8992, 0.9672, 0.2284], ["O", 0.3142, 0.327, 0.4727], ["O", 0.4236, 0.4353, 0.1466], ["O", 0.2339, 0.9265, 0.8223], ["La", 0.5083, 0.1044, 0.1751], ["La", 0.9031, 0.1425, 0.1054], ["O", 0.0875, 0.6431, 0.4864], ["La", 0.2542, 0.5469, 0.0821], ["O", 0.3722, 0.9511, 0.0741], ["Ta", 0.8205, 0.8886, 0.3585], ["O", 0.9994, 0.9178, 0.6766], ["O", 0.6638, 0.5243, 0.3882], ["O", 0.1397, 0.3596, 0.1243], ["O", 0.128, 0.8612, 0.2306], ["O", 0.2164, 0.4494, 0.3138]]}, "run_times": ["r²SCAN and HSE06 on the channel's crystal in our DFT code (4 atoms): 11 s on 16 vCPUs (Intel Xeon).", "melt, quench and vibrations of the glass with PET-MAD, 6 runs (96 atoms): 707 to 2,110 s each on 4 vCPUs (AMD EPYC, Intel Xeon).", "r²SCAN relaxation of the glass in our DFT code, 6 runs (96 atoms): 249 to 568 s each on 16 vCPUs (AMD EPYC).", "levels of the glass in our DFT code, once with HSE06 and twice with dielectric-dependent PBE0, 6 runs (96 atoms): 239 to 573 s each on 16 vCPUs (AMD EPYC, Intel Xeon).", "melt and quench of the insulator on the channel with PET-MAD, 10 runs (279 atoms): 656 to 1,798 s each on 16 vCPUs (AMD EPYC, Intel Xeon).", "r²SCAN relaxation of the stack in our DFT code, 10 runs (369 atoms): 472 to 1,297 s each on 16 vCPUs (AMD EPYC, Intel Xeon)."]}